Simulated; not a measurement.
{"formula": "Pd14AgZn", "space_group": "Amm2", "property": "plasma frequency and Fermi velocity", "method": {"name": "r²SCAN", "program": "The DFT code and BoltzTraP2 26.3.1", "known_error": "In our tests on 28 metals, its plasma frequencies missed the measured ones by 13% in the median and were mostly too high, most of all in the magnets Fe and FeSn, at 1.7 and 2.6 times the measured."}, "notes": ["BoltzTraP2 interpolated the bands from 7515 irreducible k-points. The sums over the Fermi surface are at 300 K, without spin–orbit coupling. The plasma frequency is Drude's, unscreened. All electrons are taken to have one mean free path λ, which isn't calculated. Correlations that make electrons heavier are left out.", "These are the figures of the magnetic order that is given, and can change much with that order."], "caution": "The crystal's structure or ground state is in some doubt; see the notes after the results.", "values": {"plasma_frequency_eV": 4.58, "rms_fermi_velocity_1e5_m_per_s": 3.45, "resistivity_times_mean_free_path_1e-16_ohm_m2": 9.85, "lowest_plasma_frequency_eV": 3.69, "highest_plasma_frequency_eV": 5.12, "resistivity_times_mean_free_path_along_best_axis_1e-16_ohm_m2": 8.08, "resistivity_times_mean_free_path_along_worst_axis_1e-16_ohm_m2": 13.1, "spin_polarisation_of_current_percent": 6}, "structure": {"cell": {"a": 9.085, "b": 5.521, "c": 9.565}, "sites": [["Pd", "2a", 0, 0, 0], ["Pd", "2a", 0, 0, 0.4994], ["Pd", "4c", 0.2482, 0, 0.6649], ["Pd", "4c", 0.2543, 0, 0.1669], ["Pd", "4d", 0, 0.2493, 0.2498], ["Pd", "4e", 0.5, 0.2486, 0.5799], ["Pd", "8f", 0.2519, 0.2476, 0.4152], ["Ag", "2b", 0.5, 0, 0.8295], ["Zn", "2b", 0.5, 0, 0.3314]], "relaxed_in": "r²SCAN", "starting_structure": "a calculated one from the Alexandria database"}, "ground_state": {"method": "r²SCAN", "program": "dft", "energy_above_hull_meV_per_atom": 27, "magnetic_order": "ferromagnetic", "kind_of_order_is_decided_in_this_method": false}, "notes_on_the_results": {"notes": ["The plasma frequency is 5.12 eV along b, 4.82 along c and 3.69 along a, with a root mean square of 4.58.", "The resistivity times λ is 8.08 × 10⁻¹⁶ Ω m² along b, 9.57 along c and 13.1 along a, with a harmonic mean of 9.85.", "The mean plasma frequency is 3.33 eV for the majority spin and 3.15 eV for the minority spin, which add in squares. In these sums the two spins have 0.19 and 0.82 states per eV and atom, with root-mean-square velocities of 5.74 and 2.63 × 10⁵ m/s. With one relaxation time, the current's spin polarisation is 6%, in favour of the majority spin.", "The remaining notes are on the crystal's structure and ground state.", "The magnetic order is undecided, since the lowest states are too close to rank with confidence. DFT often gives a metal weak moments that the real one lacks, so this one's may not be real."]}, "run_times": {"this_property": ["r²SCAN single point with band energies, 58 runs (16 atoms, 960 k-points, spin-polarised): from 76 s (bands at 65 k-points) to 6.2 min (bands at 259 k-points) on 16 vCPUs, summing to 3.1 h.", "BoltzTraP2, band interpolation and Boltzmann transport, 5 runs (16 atoms, 45 bands): from 20 s (65 irreducible k-points) to 1.7 min (2,778 irreducible k-points) on 4 vCPUs (AMD EPYC), summing to 3.7 min.", "BoltzTraP2, band interpolation and Boltzmann transport (16 atoms, 45 bands, 7,515 irreducible k-points): 4.1 min on 32 vCPUs (AMD EPYC).", "Together these used 52 vCPU-hours."]}}